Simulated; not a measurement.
{"formula": "Sc2Pd2Bi", "space_group": "P4/mbm", "property": "relaxed structure and formation energy", "method": {"name": "r²SCAN", "program": "dft", "known_error": "On compounds other than oxides and halides in our tests, it missed measured formation enthalpies by 0.06 eV per atom and volumes by 1.6% on average. Its competing phases and elements may have used any of our builds. Put on one zero, their energies agreed within 0.13 meV per atom in nine of ten, but about one magnetic run in fifty ended in another state."}, "notes": ["A learned potential took the relaxation's first steps, and DFT finished it. No distortion of lower symmetry was looked for, except any that an order of spins or orbitals brings, so the crystal may be unstable against one.", "The values with spin–orbit coupling rest on a further run, with no atom moved. All the others leave it out. In our tests on four compounds of Pb, formation energies lay 0.12 eV per atom below measured enthalpies on average without the coupling, and 0.03 below with it.", "The hull is built from a list of measured and predicted phases of these elements, in the same method. Most of those were relaxed by a learned potential and then loosely by DFT, which in a few left the potential's cell as it was.", "In our tests the cohesive energies of 22 transition metals missed by 0.4 eV per atom on average, and a compound carries its elements' errors in proportion.", "Without spin–orbit coupling, which lowers free atoms of Tl, Pb, Bi and Po, the cohesive energy is too high.", "The states at the Fermi level are averaged over about 0.1 eV.", "The formation energy is relative to hcp Sc (ferromagnetic in r²SCAN, unlike the real metal; the moments lower that metal by about 40 meV per Sc atom), fcc Pd (ferromagnetic in r²SCAN, unlike the real metal; the moments lower that metal by about 10 meV per Pd atom) and rhombohedral Bi.", "Our list of phases has no other structure of this formula, so none was compared."], "structure": {"cell": {"a": 7.65, "c": 3.381}, "sites": [["Sc", "4g", 0.1644, 0.6644, 0], ["Pd", "4h", 0.3724, 0.8724, 0.5], ["Bi", "2b", 0, 0, 0.5]], "relaxed_in": "r²SCAN", "before_relaxation": {"source": "a calculated one from the Open Quantum Materials Database", "space_group": "P4/mbm", "cell": {"a": 7.71, "c": 3.376}, "sites": [["Sc", "4g", 0.1636, 0.6636, 0], ["Pd", "4h", 0.3721, 0.8721, 0.5], ["Bi", "2b", 0, 0, 0.5]]}}, "values": {"formation_energy_eV_per_atom": -0.818, "energy_above_hull_meV_per_atom": 91, "cohesive_energy_eV_per_atom": 4.53, "band_gap_eV": 0.0, "states_at_fermi_level_per_eV_per_atom": 0.56, "unenhanced_sommerfeld_coefficient_mJ_per_K2_per_mol_of_atoms": 1.31, "density_g_per_cm3": 8.59, "volume_Å3_per_atom": 19.79, "magnetic_order": "none", "formation_energy_with_spin_orbit_eV_per_atom": -0.789, "band_gap_with_spin_orbit_eV": 0.0, "states_at_fermi_level_with_spin_orbit_per_eV_per_atom": 0.58, "dimensions_of_bonding": 3, "is_polar": false, "nearest_neighbours_Å": {"Pd–Pd": 2.76, "Sc–Pd": 2.81, "Pd–Bi": 3.01}, "neighbours": {"Sc": "6 Pd (2 at 2.81 and 4 at 2.82 Å), 4 Bi at 3.32 Å and 3 Sc (2 at 3.38 and 1 at 3.56 Å)", "Pd": "1 Pd at 2.76 Å, 6 Sc (2 at 2.81 and 4 at 2.82 Å) and 2 Bi at 3.01 Å", "Bi": "4 Pd at 3.01 Å, 8 Sc at 3.32 Å and 2 Bi at 3.38 Å"}, "lowest_mixture_of_other_formulas": [{"formula": "ScPdBi", "space_group": "F-43m", "share_of_atoms": 0.6, "formation_energy_eV_per_atom": -0.909, "structure_is_from": "the Materials Project"}, {"formula": "ScPd", "space_group": "Pm-3m", "share_of_atoms": 0.4, "formation_energy_eV_per_atom": -0.908, "structure_is_from": "the Materials Project"}], "energy_above_that_mixture_meV_per_atom": 91}, "notes_on_the_results": {"notes": ["No lower state came from starting with parallel or opposed spins."]}, "run_times": {"relaxation_and_ground_state": ["The learned potential PET-MAD, first guess at the structure, which DFT may not use (10 atoms): 9 s on 4 vCPUs (Intel Xeon).", "r²SCAN single point, 9 runs (10 atoms): from 7 s (160 k-points, light settings) to 30 s (160 k-points, spin-polarised, light settings) on 4 vCPUs (AMD EPYC), summing to 2.6 min.", "r²SCAN single point, 3 runs (20 atoms, 96 k-points, spin-polarised, light settings): 11 to 15 s each on 16 vCPUs (AMD EPYC), summing to 38 s.", "r²SCAN relaxation (10 atoms, 192 k-points, 5 steps): 21 s on 4 vCPUs (AMD EPYC).", "r²SCAN relaxation (10 atoms, 450 k-points, 6 steps): 16 s on 16 vCPUs (AMD EPYC).", "r²SCAN single point with band energies (10 atoms, 216 k-points, bands at 138 k-points): 12 s on 16 vCPUs (AMD EPYC).", "r²SCAN single point with density of states (10 atoms, 108 k-points, 864-point k-mesh for the density of states): 31 s on 4 vCPUs (AMD EPYC).", "r²SCAN+SOC single point with density of states (10 atoms, 108 k-points, 864-point k-mesh for the density of states): 26 s on 16 vCPUs (AMD EPYC).", "Together these used 39 vCPU-minutes."]}}